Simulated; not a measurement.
{"formula": "FrBi(SeO4)2", "space_group": "R-3", "property": "refractive index and optical absorption", "method": {"name": "r²SCAN by independent particles, moved to HSE06's gap, without excitons, local fields, phonons or spin–orbit coupling", "program": "dft", "known_error": "In our tests on 54 crystals with direct gaps over 1.2 eV, it missed the refractive index measured below the gap by 3% on average, while Abbe numbers were about a quarter too high, and absorption near the edge was often only half the measured."}, "notes": ["If p, d or f levels of Bi form a band edge, spin–orbit coupling mixes them, which can shrink the spread between polarisations.", "The onsets share the error of HSE06's gap. In our tests on 56 compounds of Tl, Pb or Bi, HSE06 without spin–orbit coupling missed the measured gap by 0.5 eV on average, and was usually too wide.", "Coordinates of k are in the reciprocal axes of the conventional cell.", "The remaining notes are on the crystal's structure and ground state.", "Nearly all the compounds of Fr from which the hull is built are copies of like elements' compounds, so a missing competing phase is likelier than usual.", "With spin–orbit coupling a gap in r²SCAN is usually too narrow, so it needn't be nearer the real one than the gap without."], "caution": "Some of these results are doubtful; see the notes after them.", "values": {"refractive_index_at_long_wavelengths": 1.78, "electronic_permittivity": 3.16, "refractive_index_at_589_nm": 1.81, "refractive_index_at_589_nm_by_polarisation": {"across c": 1.81, "along c": 1.82}, "birefringence_at_long_wavelengths": 0.015, "birefringence_at_589_nm": 0.016, "abbe_number": 32, "onset_of_direct_absorption_at_1_per_μm_eV": 4.85, "onset_above_band_gap_eV": 0.07, "onset_of_direct_absorption_at_10_per_μm_eV": 5.28, "direct_absorption_at_589_nm_per_μm": 0, "efficiency_of_an_ideal_solar_cell_0.5_μm_thick_by_direct_absorption_percent": 0.0}, "structure": {"cell": {"a": 5.366, "c": 27.639}, "sites": [["Fr", "3a", 0, 0, 0], ["Bi", "3b", 0, 0, 0.5], ["Se", "6c", 0, 0, 0.2379], ["O", "6c", 0, 0, 0.2965], ["O", "18f", 0.0058, 0.2934, 0.2173]], "relaxed_in": "r²SCAN", "starting_structure": "a guess, made by putting other elements into another crystal's structure, with its cell estimated from like compounds, by learned potentials and a fit to DFT's volumes"}, "ground_state": {"method": "r²SCAN", "program": "dft", "energy_above_hull_meV_per_atom": 0, "magnetic_order": "none"}, "notes_on_the_results": {"notes": ["Every transition is moved up by 0.93 eV, which makes the least direct gap 4.82 eV, as in HSE06. The band gap in HSE06 is 4.78 eV, and without phonons nothing is absorbed between the two.", "The transition across r²SCAN's least direct gap, at the zone-boundary point k = (0, 0, 1.5), is allowed: its Kane energy 2|p|²/m is 1.23 eV, as a mean over polarisations (0.00 across c and 3.7 along c).", "Some polarisation reaches 1 per μm at 4.82 eV, and at 5.23 eV all of them do, a spread of 0.41 eV. By axis, it is first reached at 5.23 eV across c and 4.82 eV along c.", "Up to 12 eV, the mean ε₂, smoothed by 0.1 eV, has peaks of 2.3 at 5.4 eV, 3.1 at 6.4 eV, 4.7 at 7.1 eV and 3.0 at 11.0 eV.", "Spin–orbit coupling, which is left out, narrows the least direct gap by 0.52 eV, and may move the onsets by as much.", "The remaining notes are on the crystal's structure and ground state.", "Without spin–orbit coupling, a wide gap in r²SCAN of an oxide of Bi is typically within about 10% of the measured edge of absorption."]}, "run_times": {"this_property": ["HSE06 single point with band energies (12 atoms, 25 k-points, bands at 4 k-points): 20 s on 16 vCPUs (AMD EPYC).", "r²SCAN single point with independent-particle optics, 2 runs (12 atoms, 81 k-points): 14 s (1 k-point for the optics, 25 empty bands) and 7.5 min (46 empty bands, k·p interpolation between the k-points) on 4 vCPUs (AMD EPYC).", "Together these used 36 vCPU-minutes."]}}